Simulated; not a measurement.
{"formula": "Tl2HgI8", "space_group": "C2/m", "property": "electric field gradients and quadrupole couplings", "method": {"name": "r²SCAN+rVV10", "program": "dft", "known_error": "These runs use's own PAW data, which differ from the ground state's."}, "notes": ["The gradients are for atoms at rest. Vzz is the tensor's principal value of largest size. A coupling is the size of eQVzz/h, for the isotope's tabulated quadrupole moment Q (Stone, IAEA, INDC(NDS)-0833, 2021). A site's number counts its element's sites in the structure's order.", "Spin–orbit coupling is left out, which can move the gradients at and beside Hg, Tl and I. In our tests it moved some heavy elements' by next to nothing, and Bi's in Bi₂Se₃ by over half.", "We haven't compared a gradient at Hg and Tl with measurement, so the known error doesn't cover it.", "The remaining notes are on the crystal's structure and ground state.", "With spin–orbit coupling a gap in r²SCAN+rVV10 is usually too narrow, so it needn't be nearer the real one than the gap without."], "caution": "The crystal's structure or ground state is in some doubt; see the notes after the results.", "structure": {"cell": {"a": 15.171, "b": 8.483, "c": 7.143, "beta": 90.09}, "sites": [["Hg", "2a", 0, 0, 0], ["Tl", "4i", 0.1789, 0, 0.5942], ["I", "4i", 0.1853, 0, 0.2047], ["I", "4i", 0.3484, 0, 0.7342], ["I", "8j", 0.0744, 0.2479, 0.7504]], "relaxed_in": "r²SCAN+rVV10", "starting_structure": "a guess, made by putting other elements into a known structure and scaling its cell"}, "values": {"sites": {"Hg": {"Vzz_1e21_V_per_m2": 13.1, "asymmetry": 0.03, "Vzz_axis": "towards a neighbouring I", "isotope": "201Hg", "quadrupole_coupling_size_MHz": 123, "highest_NQR_line_MHz": 61.4}, "Tl": {"Vzz_1e21_V_per_m2": 15.7, "asymmetry": 0.44}, "I1": {"Vzz_1e21_V_per_m2": 69.9, "asymmetry": 0.43, "isotope": "127I", "quadrupole_coupling_size_MHz": 1163, "highest_NQR_line_MHz": 337}, "I2": {"Vzz_1e21_V_per_m2": 80.9, "asymmetry": 0.02, "isotope": "127I", "quadrupole_coupling_size_MHz": 1346, "highest_NQR_line_MHz": 404}, "I3": {"Vzz_1e21_V_per_m2": -52.0, "asymmetry": 0.78, "isotope": "127I", "quadrupole_coupling_size_MHz": 865, "highest_NQR_line_MHz": 237}}}, "ground_state": {"method": "r²SCAN+rVV10", "program": "dft", "energy_above_hull_meV_per_atom": 87, "magnetic_order": "none"}, "notes_on_the_results": {"notes": ["The remaining notes are on the crystal's structure and ground state.", "The crystal's relaxation moved far from the starting structure.", "At its size, the gap in r²SCAN+rVV10 is typically 20 to 40% too narrow, by our tests, and can be under half the real one."]}, "run_times": {"this_property": ["r²SCAN+rVV10 single point with electric field gradients (11 atoms, 90 k-points): 22 s on 4 vCPUs (Intel Xeon)."]}}